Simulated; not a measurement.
{"formula": "MnFe2AuN", "space_group": "P4/mmm", "property": "surface energy and work function", "of": {"face": "(0 0 1)", "terminations": ["MnAu, with Fe2N at 2.04 Å beneath it as cut", "Fe2N, with MnAu at 2.04 Å beneath it as cut"]}, "method": {"name": "r²SCAN on a slab", "program": "dft", "known_error": "In our r²SCAN tests on four faces of Fe and Ni, work functions were 0.25 to 1.0 eV too low, and Fe's mean surface energy matched measurement; other magnets' are untested."}, "notes": ["The slab was started in the crystal's magnetic order, and no other was tried at the face.", "The surface stress is rough: in our test on one face of a metal, it went from 0.8 to 1.9 N/m with the mesh and the thickness.", "The moments are sizes, for each element's outermost atoms, however deep those lie. Each is within a sphere whose radius is about 0.4 of its atom's shortest bond, so a change in that bond at the face changes the value by that alone.", "The cut breaks 27.0 Fe–Au (2.80 Å), 27.0 Mn–Fe (2.80 Å) and 6.7 Mn–N (2.04 Å) bonds per nm², for the two new faces together.", "The slab's two sides differ, so its energy and stress are their means, and any pair of numbers is in the order of the terminations.", "The slab is bare and stoichiometric. A learned potential (PET-OMat) chose its cut and starting positions, from which r²SCAN relaxed it, with its middle held. A reconstruction may have been missed, and no other thickness was tried.", "The values leave out spin–orbit coupling.", "The remaining notes are on the crystal's structure and ground state.", "r²SCAN can give a metal moments that are too large, or that the real one lacks, and can choose the wrong order."], "structure": {"cell": {"a": 3.85, "c": 4.076}, "sites": [["Mn", "1a", 0, 0, 0], ["Fe", "2e", 0, 0.5, 0.5], ["Au", "1c", 0.5, 0.5, 0], ["N", "1b", 0, 0, 0.5]], "relaxed_in": "r²SCAN", "starting_structure": "a calculated one from the Open Quantum Materials Database", "slab": {"atoms": 15, "thickness_A": 12.2, "surface_cell": {"a": 3.85, "b": 3.85, "gamma": 90.0}}}, "values": {"mean_surface_energy_J_per_m2": 1.49, "work_function_eV": [4.28, 4.02], "mean_tensile_surface_stress_averaged_over_directions_N_per_m": 1.5, "outer_atoms_move_out_from_slab_middle_A": [{"Mn": 0.14, "Au": -0.07}, {"Fe": -0.06, "N": 0.07}], "moment_within_spheres_of_topmost_atoms_μB": [{"Mn": 3.95, "Fe": 2.58}, {"Mn": 3.27, "Fe": 2.83}], "their_moment_within_spheres_in_the_crystal_μB": [{"Mn": 3.26, "Fe": 2.57}, {"Mn": 3.26, "Fe": 2.57}]}, "ground_state": {"method": "r²SCAN", "program": "dft", "energy_above_hull_meV_per_atom": 34, "magnetic_order": "ferromagnetic"}, "run_times": {"this_property": ["The learned potential PET-OMat, first guess at the structure, which DFT may not use (5 atoms): 9 s on 4 vCPUs (AMD EPYC).", "The learned potential PET-OMat, screening and relaxations of candidate slabs, 3 runs (at most 96 atoms): from 20 s (1 face) to 1.7 min (12 faces) on 16 vCPUs, summing to 2.8 min.", "r²SCAN relaxation in a fixed cell, 5 runs (spin-polarised, cell with vacuum): from 29 s (15 atoms, 90 k-points, 5 steps) to 4.3 min (40 atoms, 35 k-points, 12 steps) on 16 vCPUs (AMD EPYC), summing to 10 min.", "r²SCAN single point, 10 runs (spin-polarised): from 14 s (5 atoms, 3,600 k-points) to 6.5 min (40 atoms, 75 k-points, cell with vacuum) on 16 vCPUs, summing to 14 min.", "Together these used 7.1 vCPU-hours.", "These runs were for 5 cuts of its faces together."]}}